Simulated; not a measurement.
{"formula": "MnH2P3O10·2H2O", "space_group": "P2/c", "property": "orbital make-up of the electronic states", "method": {"name": "r²SCAN+U+rVV10 (U = 1.7 eV on Mn), with Löwdin's projections of the states", "program": "our DFT code", "known_error": "In our tests on eleven compounds of Cr to Ni, VASP's U, which acts on other orbitals than our DFT code's, gave the d states 1 to 9 points more of the valence edge, in one made the lowest empty state another band's, and moved the d states' centre up by up to 0.4 eV and the anion's p down by up to 0.6 in the five where those were compared, while another choice of orbitals often changes a share by 10 to 60% of itself."}, "notes": ["Our DFT code projects the states on free atoms' orbitals, made orthogonal by Löwdin's method, and our own script averages over energy, so counts and shares are approximate.", "A shell's centre is the mean energy of the middle 80% of its filled states, over all its element's atoms, and its marks are the means around their 10% and 90% points. Its count includes its share of the bonds, so a formally empty shell has one too.", "Energies are from the valence-band top, and states are counted down to −12 eV. A shell may have gaps between its marks, so its centre is a mean and needn't be a level. Weight in a distant band can pull a mark far out, and the centre too.", "The U lowers the filled states of the shell that it acts on and raises the empty ones, so these figures depend on its size.", "The shares of the highest filled and the lowest empty state are means over any states that are degenerate with them. Those within 0.3 eV can differ, since a flatter band nearby can outweigh that state.", "The rest of the states lies in shells that aren't named, such as most elements' outer s, or in no orbital, as between the atoms. Most metals' empty p shells aren't projected on, so their neighbours' counts and shares take in part of that weight.", "The remaining notes are on the crystal's structure and ground state.", "In our tests on oxides, the gap in r²SCAN with a U missed measured ones by 0.5 eV on average, and was about as often too wide as too narrow.", "r²SCAN+U+rVV10 can choose the wrong magnetic order, or give one to a crystal that really has none."], "caution": "Some of these results are doubtful; see the notes after them.", "structure": {"cell": {"a": 7.705, "b": 4.883, "c": 12.298, "beta": 97.25}, "sites": [["Mn", "2a", 0, 0, 0], ["H", "4g", 0.2926, 0.0704, 0.3562], ["H", "4g", 0.4989, 0.3705, 0.1376], ["H", "4g", 0.5181, 0.0492, 0.639], ["P", "2e", 0, 0.7529, 0.25], ["P", "4g", 0.2246, 0.4915, 0.0996], ["O", "4g", 0.0876, 0.0921, 0.846], ["O", "4g", 0.1406, 0.4512, 0.7104], ["O", "4g", 0.1439, 0.3207, 0.5097], ["O", "4g", 0.1986, 0.19, 0.0748], ["O", "4g", 0.4215, 0.45, 0.6275], ["O", "4g", 0.4131, 0.116, 0.3471]], "relaxed_in": "r²SCAN+U+rVV10 (U = 1.7 eV on Mn)", "starting_structure": "a calculated one from the Materials Project"}, "values": {"filled_shells": {"Mn 3d": {"electrons_per_atom": 4.8, "centre_eV": -3.59, "lower_mark_eV": -6.5, "upper_mark_eV": -0.7}, "H 1s": {"electrons_per_atom": 0.4, "centre_eV": -7.54, "lower_mark_eV": -9.0, "upper_mark_eV": -4.9}, "P 3p": {"electrons_per_atom": 1.1, "centre_eV": -6.52, "lower_mark_eV": -10.4, "upper_mark_eV": -3.0}, "O 2p": {"electrons_per_atom": 5.0, "centre_eV": -3.98, "lower_mark_eV": -8.1, "upper_mark_eV": -1.5}}, "shares_within_0.3_eV_of_the_valence_band_top_percent": {"O 2p": 47, "Mn 3d": 45, "P 3p": 2, "the rest": 6}, "shares_within_0.3_eV_of_the_conduction_band_bottom_percent": {"Mn 3d": 59, "O 2p": 30, "P 3p": 2, "the rest": 9}, "shares_of_the_highest_filled_state_percent": {"O 2p": 48, "Mn 3d": 45, "P 3p": 2, "the rest": 6}, "shares_of_the_lowest_empty_state_percent": {"Mn 3d": 59, "O 2p": 30, "P 3p": 2, "the rest": 9}}, "ground_state": {"method": "r²SCAN+U+rVV10", "program": "our DFT code", "energy_above_hull_meV_per_atom": 20, "magnetic_order": "antiferromagnetic"}, "notes_on_the_results": {"notes": ["What a shell has below the lowest energy that is counted, as in the 2s bands of N, O and F, is left out, so its count can be short. That limit may run through a band here, so the marks and centres of P 3p may depend on it.", "The remaining notes are on the crystal's structure and ground state.", "The electrons with a U may settle in several states, and this is the lowest that a search found in this cell."]}, "run_times": {"this_property": ["Our DFT code, r²SCAN+U+rVV10 single point with density of states (44 atoms, 60 k-points, 480-point k-mesh for the density of states, spin-polarised): 4.2 min on 16 vCPUs (AMD EPYC)."]}}